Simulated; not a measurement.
{"material": "ScPd₂Ga on Si(111)", "family": "metallic compounds on silicon and germanium", "design": {"semiconductor": "Si", "face": "(111)", "contact": "ScPd2Ga"}, "name": "ScPd₂Ga on Si(111)", "semiconductor": "Si", "semiconductor_face": "(111)", "contact": "ScPd2Ga", "contact_structure": "relaxed from COD 1523491", "contact_space_group": "Fm-3m", "spin": "none, so any magnetic order is left out", "terminating_element": null, "segregated_element": null, "method": "Periodic cells of alternating semiconductor and contact, each with two interfaces and its own orientation of the contact, which takes the strain. The learned potential PET-MAD chose each cell's endings and arrangement. Our DFT code then relaxed all but the semiconductor's middle in r²SCAN (PAW, 480 eV). A barrier joins r²SCAN's Fermi level to the bulk's HSE06 band edges through the electrostatic potential in that middle, with spin–orbit coupling in the valence edge. It and the interface energy are means of the cell's two interfaces. The interface energy is against the bulk semiconductor and the strained contact, whose strain energy is the learned potential's, at the chemical potentials given, which are in the middle of any range that is left free, and against the pure element for any added atoms. That with no reservoir has each cell at the potentials that favour it least, of those that the two crystals allow. A relaxation has settled once its forces are under 0.12 eV/Å and the next step promises under 0.03 eV, or once they are under 0.35 eV/Å and two steps have gained under 0.03 eV.", "check_against_measurements": {"summary": "This method failed its comparison with measurements on such contacts. Against published barriers of 12 compound contacts on Si and Ge, half of them sputtered nitrides and most with one reading, it was 0.30 eV off (root mean square). The difference between two contacts was 0.36 eV off, which is worse than the 0.26 eV of predicting none, and had the right sign in only 7 of 18 pairs that differ by 0.2 eV or more. Three of the nitrides, including the worst miss, had an amorphous layer at the interface, which the calculation lacks, but it fails without them too. SiGe and interface energies are unchecked. So these values are this method's, and aren't known to be a real contact's.", "properties": {}}, "notes": ["every interface is clean and at 0 K; the search lets the outer 3 to 4 Å of each crystal mix, which for a reactive metal can take up most or all of the contact, as that may be only 11 Å thick", "the search is short and can miss the lowest arrangement, and the barriers have no image lowering or band bending", "the k-mesh is shifted to leave out the zone's centre, so states at a band's very edge aren't sampled; a negative barrier means that the Fermi level lies in the band, and its size is rough", "VASP supplied the band edges' small steps from the k-mesh to the true extrema, and the spin–orbit shift"], "caution": "Some of these results are doubtful; see the notes after them.", "electron_barrier_eV": 0.32, "hole_barrier_eV": 0.8, "hse06_band_gap_eV": 1.12, "interface_energy_J_per_m2": 0.06, "interface_energy_with_no_reservoir_J_per_m2": 1.0, "values_are": "means over the cells", "cells_without_a_result": 0, "barrier_standard_error_eV": 0.15, "barrier_standard_error_is": "from the difference between a cell's two interfaces", "chemical_potentials_against_the_elements_eV": {"Si": 0.0, "Sc": -1.2, "Pd": -0.6, "Ga": -1.2}, "cells": [{"contact_face": "(111)", "contact_strains_percent": [-0.9, -0.9], "area_angstrom2": 51.3, "formula": "Ga9Pd25Sc13Si57", "electron_barrier_eV": 0.41, "hole_barrier_eV": 0.71, "interface_energy_J_per_m2": -0.06, "rough_electron_barriers_at_the_semiconductors_upper_and_lower_faces_from_the_field_in_its_middle_eV": [0.66, 0.15], "depth_of_the_deepest_atom_whose_bonding_differs_from_the_bulks_angstrom": 4.0, "k_mesh": [4, 4, 1], "largest_force_eV_per_angstrom": 0.076, "relaxation_settled": true, "thickest_mixed_layer_angstrom": 2.0, "contact_atoms": 47, "contact_atoms_over_3.6_angstrom_from_the_semiconductors": 27, "structure_from_the_learned_potential": {"lattice_angstrom": [[7.693, 0.0, 0.0], [-3.846, 6.662, 0.0], [2.883, -1.452, 36.848]], "species": ["Ga", "Ga", "Ga", "Pd", "Pd", "Pd", "Sc", "Sc", "Sc", "Si", "Si", "Si", "Pd", "Pd", "Pd", "Si", "Sc", "Si", "Pd", "Si", "Si", "Si", "Si", "Si", "Si", "Si", "Si", "Si", "Si", "Si", "Si", "Si", "Si", "Si", "Si", "Si", "Si", "Si", "Si", "Si", "Si", "Si", "Si", "Si", "Si", "Si", "Si", "Si", "Si", "Si", "Si", "Si", "Si", "Si", "Si", "Si", "Si", "Si", "Si", "Si", "Si", "Si", "Si", "Si", "Si", "Si", "Si", "Si", "Pd", "Si", "Si", "Si", "Pd", "Pd", "Sc", "Sc", "Sc", "Pd", "Pd", "Pd", "Ga", "Ga", "Ga", "Pd", "Pd", "Pd", "Sc", "Sc", "Sc", "Pd", "Pd", "Pd", "Ga", "Ga", "Ga", "Pd", "Pd", "Pd", "Sc", "Sc", "Sc", "Pd", "Pd", "Pd"], "cartesian_positions_angstrom": [[-0.309, 3.63, -15.659], [3.553, 1.488, -15.655], [3.473, 5.908, -15.642], [4.802, 3.657, -14.766], [0.938, 5.855, -14.707], [0.972, 1.474, -14.729], [6.109, 1.413, -13.714], [2.276, 3.705, -13.616], [-1.702, 5.922, -13.287], [4.852, 3.41, -12.321], [1.139, 5.956, -12.273], [0.789, 1.696, -12.275], [3.424, 1.521, -11.731], [-0.265, 3.829, -11.65], [3.286, 5.167, -11.36], [1.978, 3.249, -10.721], [6.062, 1.327, -10.458], [-0.328, 6.101, -10.438], [1.234, 0.289, -10.405], [-2.208, 4.511, -10.313], [3.863, 6.648, -8.374], [1.93, 3.274, -8.322], [-1.979, 3.442, -8.212], [0.063, 6.608, -8.188], [1.932, 1.071, -7.488], [5.822, 1.145, -7.516], [0.039, 4.388, -7.438], [3.76, 4.476, -7.436], [1.923, 1.11, -5.104], [0.0, 4.442, -5.104], [5.77, 1.11, -5.104], [3.846, 4.442, -5.104], [3.846, 2.221, -4.318], [1.923, 5.552, -4.318], [0.0, 2.221, -4.318], [-1.923, 5.552, -4.318], [3.846, 2.221, -1.963], [1.923, 5.552, -1.963], [0.0, 2.221, -1.963], [-1.923, 5.552, -1.963], [-1.923, 3.331, -1.178], [-3.846, 6.662, -1.178], [1.923, 3.331, -1.178], [0.0, 6.662, -1.178], [-1.923, 3.331, 1.178], [-3.846, 6.662, 1.178], [1.923, 3.331, 1.178], [0.0, 6.662, 1.178], [0.0, 4.442, 1.963], [1.923, 1.11, 1.963], [3.846, 4.442, 1.963], [5.77, 1.11, 1.963], [0.0, 4.442, 4.318], [1.923, 1.11, 4.318], [3.846, 4.442, 4.318], [5.77, 1.11, 4.318], [1.923, 5.552, 5.104], [3.846, 2.221, 5.104], [-1.923, 5.552, 5.104], [0.0, 2.221, 5.104], [-0.01, 2.219, 7.422], [1.896, 5.486, 7.486], [3.906, 2.236, 7.487], [-1.977, 5.6, 7.487], [3.839, -0.002, 8.228], [7.593, 0.025, 8.329], [1.938, 3.237, 8.33], [-1.863, 3.396, 8.335], [-0.001, 2.225, 9.975], [2.586, 6.561, 10.493], [-1.394, 4.47, 10.498], [2.631, 2.303, 10.495], [3.84, -0.002, 10.548], [3.835, 4.445, 11.311], [5.324, 2.152, 11.737], [1.108, 4.302, 11.757], [1.233, 0.214, 11.737], [2.541, 6.534, 12.996], [-1.396, 4.499, 13.005], [2.656, 2.286, 12.999], [3.839, -0.003, 13.784], [-0.006, 2.233, 13.87], [3.831, 4.444, 13.959], [5.166, 2.158, 14.559], [1.19, 4.443, 14.631], [1.308, 0.078, 14.548], [-1.365, 4.457, 15.693], [6.43, -0.032, 15.681], [2.596, 2.255, 15.682], [3.852, -0.003, 16.621], [-0.005, 2.244, 16.588], [3.813, 4.443, 16.796], [5.138, 2.216, 17.517], [1.25, 4.448, 17.512], [1.287, 0.029, 17.487], [-1.397, 4.466, 18.436], [6.478, 0.108, 18.407], [2.617, 2.135, 18.405], [3.921, -0.103, 19.384], [0.053, 2.357, 19.372], [3.7, 4.442, 19.447], [5.125, 2.216, 20.375], [1.271, 4.448, 20.86], [1.282, 0.027, 20.294]]}, "structure_relaxed_in_r2scan": {"lattice_angstrom": [[7.693, 0.0, 0.0], [-3.846, 6.662, 0.0], [2.868, -1.468, 36.87]], "species": ["Ga", "Ga", "Ga", "Pd", "Pd", "Pd", "Sc", "Sc", "Sc", "Si", "Si", "Si", "Pd", "Pd", "Pd", "Si", "Sc", "Si", "Pd", "Si", "Si", "Si", "Si", "Si", "Si", "Si", "Si", "Si", "Si", "Si", "Si", "Si", "Si", "Si", "Si", "Si", "Si", "Si", "Si", "Si", "Si", "Si", "Si", "Si", "Si", "Si", "Si", "Si", "Si", "Si", "Si", "Si", "Si", "Si", "Si", "Si", "Si", "Si", "Si", "Si", "Si", "Si", "Si", "Si", "Si", "Si", "Si", "Si", "Pd", "Si", "Si", "Si", "Pd", "Pd", "Sc", "Sc", "Sc", "Pd", "Pd", "Pd", "Ga", "Ga", "Ga", "Pd", "Pd", "Pd", "Sc", "Sc", "Sc", "Pd", "Pd", "Pd", "Ga", "Ga", "Ga", "Pd", "Pd", "Pd", "Sc", "Sc", "Sc", "Pd", "Pd", "Pd"], "cartesian_positions_angstrom": [[-0.299, 3.646, -15.698], [3.575, 1.509, -15.704], [3.502, 5.939, -15.666], [4.814, 3.685, -14.736], [0.937, 5.854, -14.673], [1.012, 1.446, -14.679], [6.128, 1.444, -13.75], [2.281, 3.687, -13.583], [-1.687, 5.91, -13.26], [4.837, 3.417, -12.308], [1.213, 5.989, -12.27], [0.783, 1.641, -12.227], [3.449, 1.494, -11.764], [-0.237, 3.803, -11.662], [3.283, 5.159, -11.335], [1.98, 3.219, -10.733], [6.104, 1.381, -10.499], [-0.268, 6.038, -10.471], [1.298, 0.233, -10.347], [-2.146, 4.49, -10.328], [3.825, 6.637, -8.375], [1.913, 3.268, -8.337], [-1.998, 3.444, -8.204], [0.029, 6.618, -8.218], [1.9, 1.07, -7.492], [5.791, 1.14, -7.506], [0.026, 4.4, -7.441], [3.732, 4.471, -7.436], [1.923, 1.11, -5.104], [0.0, 4.442, -5.104], [5.77, 1.11, -5.104], [3.846, 4.442, -5.104], [3.846, 2.221, -4.318], [1.923, 5.552, -4.318], [0.0, 2.221, -4.318], [-1.923, 5.552, -4.318], [3.846, 2.221, -1.963], [1.923, 5.552, -1.963], [0.0, 2.221, -1.963], [-1.923, 5.552, -1.963], [-1.923, 3.331, -1.178], [-3.846, 6.662, -1.178], [1.923, 3.331, -1.178], [0.0, 6.662, -1.178], [-1.923, 3.331, 1.178], [-3.846, 6.662, 1.178], [1.923, 3.331, 1.178], [0.0, 6.662, 1.178], [0.0, 4.442, 1.963], [1.923, 1.11, 1.963], [3.846, 4.442, 1.963], [5.77, 1.11, 1.963], [0.0, 4.442, 4.318], [1.923, 1.11, 4.318], [3.846, 4.442, 4.318], [5.77, 1.11, 4.318], [1.923, 5.552, 5.104], [3.846, 2.221, 5.104], [-1.923, 5.552, 5.104], [0.0, 2.221, 5.104], [-0.015, 2.218, 7.423], [1.895, 5.501, 7.488], [3.897, 2.233, 7.486], [-1.958, 5.602, 7.491], [3.843, 0.01, 8.242], [7.609, 0.019, 8.339], [1.928, 3.255, 8.325], [-1.875, 3.389, 8.342], [-0.014, 2.205, 9.962], [2.562, 6.535, 10.486], [-1.384, 4.468, 10.498], [2.631, 2.299, 10.485], [3.838, 0.015, 10.565], [3.837, 4.433, 11.224], [5.296, 2.133, 11.745], [1.109, 4.33, 11.763], [1.253, 0.193, 11.726], [2.542, 6.521, 12.974], [-1.401, 4.512, 12.971], [2.676, 2.289, 12.962], [3.846, -0.011, 13.797], [-0.008, 2.231, 13.87], [3.833, 4.437, 13.911], [5.149, 2.194, 14.55], [1.246, 4.428, 14.639], [1.284, 0.055, 14.491], [-1.341, 4.493, 15.67], [6.42, 0.001, 15.659], [2.602, 2.2, 15.663], [3.885, -0.003, 16.716], [-0.001, 2.274, 16.575], [3.799, 4.43, 16.779], [5.138, 2.231, 17.545], [1.254, 4.44, 17.511], [1.278, 0.03, 17.496], [-1.369, 4.477, 18.416], [6.457, 0.08, 18.356], [2.576, 2.156, 18.39], [3.924, -0.066, 19.436], [0.022, 2.341, 19.396], [3.716, 4.433, 19.461], [5.127, 2.242, 20.533], [1.285, 4.443, 20.927], [1.273, 0.035, 20.332]]}}, {"contact_face": "(100)", "contact_strains_percent": [5.2, 1.2], "area_angstrom2": 64.1, "formula": "Ga12Pd32Sc13Si91", "electron_barrier_eV": 0.23, "hole_barrier_eV": 0.89, "interface_energy_J_per_m2": 0.17, "rough_electron_barriers_at_the_semiconductors_upper_and_lower_faces_from_the_field_in_its_middle_eV": [0.06, 0.39], "k_mesh": [4, 4, 1], "largest_force_eV_per_angstrom": 0.083, "relaxation_settled": true, "thickest_mixed_layer_angstrom": 2.1, "contact_atoms": 57, "contact_atoms_over_3.6_angstrom_from_the_semiconductors": 32, "structure_from_the_learned_potential": {"lattice_angstrom": [[0.0, 6.662, 0.0], [-9.616, -3.331, 0.0], [-1.601, -0.585, 42.39]], "species": ["Pd", "Pd", "Pd", "Pd", "Pd", "Pd", "Ga", "Ga", "Ga", "Sc", "Sc", "Sc", "Pd", "Pd", "Pd", "Pd", "Pd", "Pd", "Pd", "Si", "Si", "Si", "Si", "Si", "Pd", "Si", "Si", "Si", "Si", "Si", "Si", "Si", "Si", "Si", "Si", "Si", "Si", "Si", "Si", "Si", "Si", "Si", "Si", "Si", "Si", "Si", "Si", "Si", "Si", "Si", "Si", "Si", "Si", "Si", "Si", "Si", "Si", "Si", "Si", "Si", "Si", "Si", "Si", "Si", "Si", "Si", "Si", "Si", "Si", "Si", "Si", "Si", "Si", "Si", "Si", "Si", "Si", "Si", "Si", "Si", "Si", "Si", "Si", "Si", "Si", "Si", "Si", "Si", "Si", "Si", "Si", "Si", "Si", "Si", "Si", "Si", "Si", "Si", "Si", "Si", "Si", "Si", "Si", "Si", "Si", "Sc", "Si", "Si", "Si", "Si", "Si", "Pd", "Si", "Pd", "Pd", "Pd", "Pd", "Pd", "Sc", "Sc", "Sc", "Ga", "Ga", "Ga", "Pd", "Pd", "Pd", "Pd", "Pd", "Pd", "Sc", "Sc", "Sc", "Ga", "Ga", "Ga", "Pd", "Pd", "Pd", "Pd", "Pd", "Pd", "Sc", "Sc", "Sc", "Ga", "Ga", "Ga"], "cartesian_positions_angstrom": [[-2.644, 0.407, -18.384], [-2.43, 3.519, -18.236], [-8.764, -2.972, -18.16], [-5.585, 0.181, -18.223], [-9.034, 0.53, -18.076], [-5.806, 3.755, -18.142], [-4.071, 5.085, -16.87], [-0.817, 2.072, -16.782], [-7.262, 2.041, -16.744], [-1.111, 5.643, -16.703], [-4.086, 1.86, -16.632], [-7.296, -1.081, -16.456], [-8.821, -2.869, -15.211], [-2.327, 3.565, -15.167], [-5.76, 3.594, -15.068], [-9.118, 1.026, -15.007], [-5.974, 0.897, -14.752], [-1.87, 0.963, -14.647], [-3.828, -0.829, -14.566], [-3.936, 2.015, -13.884], [-0.124, 2.331, -13.898], [-1.487, 5.413, -13.859], [-7.515, 2.422, -13.739], [-5.936, -1.25, -13.672], [-7.785, -0.007, -12.824], [-1.855, 5.528, -11.506], [-3.847, 2.216, -11.503], [-0.026, 2.236, -11.446], [-7.672, 2.264, -11.365], [-5.783, -1.128, -11.322], [-3.797, 0.001, -10.693], [-1.941, 3.336, -10.659], [0.001, 0.023, -10.633], [-5.729, 3.305, -10.583], [-7.71, 0.021, -10.452], [-3.821, -0.006, -8.305], [-1.927, 3.33, -8.287], [-0.002, 6.677, -8.268], [-5.749, 3.327, -8.235], [-7.696, 0.013, -8.136], [-1.923, 1.118, -7.47], [-3.831, 4.449, -7.466], [-5.732, 1.108, -7.457], [-0.026, 4.459, -7.458], [-7.687, -2.239, -7.455], [-7.693, -2.221, -5.104], [-3.846, 4.442, -5.104], [-5.77, 1.11, -5.104], [0.0, 4.442, -5.104], [-1.923, 1.11, -5.104], [-5.77, -1.11, -4.318], [-1.923, 5.552, -4.318], [-3.846, 2.221, -4.318], [-7.693, 2.221, -4.318], [0.0, 2.221, -4.318], [-5.77, -1.11, -1.963], [-1.923, 5.552, -1.963], [-3.846, 2.221, -1.963], [-7.693, 2.221, -1.963], [0.0, 2.221, -1.963], [-3.846, 0.0, -1.178], [0.0, 6.662, -1.178], [-1.923, 3.331, -1.178], [-5.77, 3.331, -1.178], [-7.693, 0.0, -1.178], [-3.846, 0.0, 1.178], [0.0, 6.662, 1.178], [-1.923, 3.331, 1.178], [-5.77, 3.331, 1.178], [-7.693, 0.0, 1.178], [-1.923, 1.11, 1.963], [-7.693, -2.221, 1.963], [0.0, 4.442, 1.963], [-3.846, 4.442, 1.963], [-5.77, 1.11, 1.963], [-1.923, 1.11, 4.318], [-7.693, -2.221, 4.318], [0.0, 4.442, 4.318], [-3.846, 4.442, 4.318], [-5.77, 1.11, 4.318], [0.0, 2.221, 5.104], [-5.77, -1.11, 5.104], [-7.693, 2.221, 5.104], [-1.923, 5.552, 5.104], [-3.846, 2.221, 5.104], [-7.714, 2.224, 7.454], [-0.02, 2.24, 7.46], [-3.829, 2.21, 7.46], [-5.773, -1.129, 7.463], [-1.934, 5.544, 7.471], [-7.702, 0.001, 8.21], [-5.768, 3.288, 8.207], [-0.023, 0.03, 8.235], [-3.854, -0.008, 8.243], [-1.924, 3.337, 8.307], [-5.724, 3.21, 10.541], [-7.679, 0.027, 10.552], [-0.042, 0.103, 10.598], [-3.915, -0.052, 10.594], [-1.952, 3.364, 10.702], [-7.582, -2.246, 11.263], [-9.577, 1.252, 11.377], [-3.93, 4.414, 11.441], [-2.062, 1.098, 11.472], [-5.783, 1.026, 11.5], [-9.537, -1.051, 12.66], [-7.089, -2.178, 13.592], [-4.636, 4.392, 13.676], [-9.16, 1.514, 13.754], [-5.762, 0.568, 13.881], [-2.237, 1.25, 13.891], [-9.454, -2.812, 14.678], [-1.615, 5.549, 14.705], [-7.078, 2.388, 14.764], [-7.844, -0.309, 14.861], [-4.218, 2.37, 14.881], [-3.866, -0.38, 14.96], [-1.118, 3.14, 15.13], [-5.847, -2.013, 16.258], [-9.004, 1.542, 16.68], [-2.4, 1.235, 16.753], [-5.761, 1.424, 16.768], [-2.613, 4.706, 16.833], [-9.036, -1.715, 16.883], [-4.362, -0.392, 17.994], [-7.288, -0.299, 18.058], [-4.188, 3.13, 18.117], [-7.385, 3.254, 18.182], [-1.049, 3.221, 18.242], [-0.762, -0.232, 18.404], [-5.794, 1.494, 19.636], [-2.642, 4.907, 19.73], [-8.994, -1.743, 19.789], [-2.528, 1.392, 19.672], [-8.849, 1.355, 19.7], [-5.741, -1.937, 19.629], [-1.036, 3.25, 21.216], [-7.418, 3.152, 21.196], [-4.241, -0.108, 21.111], [-4.025, 2.962, 21.171], [-0.759, -0.346, 21.29], [-7.195, -0.3, 21.188], [-5.629, -2.041, 22.614], [-2.38, 1.345, 22.667], [-8.839, 1.318, 22.73], [-2.549, 4.835, 22.706], [-8.947, -1.817, 22.766], [-5.798, 1.516, 22.684]]}, "structure_relaxed_in_r2scan": {"lattice_angstrom": [[0.0, 6.662, 0.0], [-9.616, -3.331, 0.0], [-1.597, -0.595, 42.341]], "species": ["Pd", "Pd", "Pd", "Pd", "Pd", "Pd", "Ga", "Ga", "Ga", "Sc", "Sc", "Sc", "Pd", "Pd", "Pd", "Pd", "Pd", "Pd", "Pd", "Si", "Si", "Si", "Si", "Si", "Pd", "Si", "Si", "Si", "Si", "Si", "Si", "Si", "Si", "Si", "Si", "Si", "Si", "Si", "Si", "Si", "Si", "Si", "Si", "Si", "Si", "Si", "Si", "Si", "Si", "Si", "Si", "Si", "Si", "Si", "Si", "Si", "Si", "Si", "Si", "Si", "Si", "Si", "Si", "Si", "Si", "Si", "Si", "Si", "Si", "Si", "Si", "Si", "Si", "Si", "Si", "Si", "Si", "Si", "Si", "Si", "Si", "Si", "Si", "Si", "Si", "Si", "Si", "Si", "Si", "Si", "Si", "Si", "Si", "Si", "Si", "Si", "Si", "Si", "Si", "Si", "Si", "Si", "Si", "Si", "Si", "Sc", "Si", "Si", "Si", "Si", "Si", "Pd", "Si", "Pd", "Pd", "Pd", "Pd", "Pd", "Sc", "Sc", "Sc", "Ga", "Ga", "Ga", "Pd", "Pd", "Pd", "Pd", "Pd", "Pd", "Sc", "Sc", "Sc", "Ga", "Ga", "Ga", "Pd", "Pd", "Pd", "Pd", "Pd", "Pd", "Sc", "Sc", "Sc", "Ga", "Ga", "Ga"], "cartesian_positions_angstrom": [[-2.624, 0.431, -18.392], [-2.401, 3.516, -18.171], [-8.749, -2.916, -18.093], [-5.555, 0.19, -18.211], [-9.029, 0.49, -18.063], [-5.807, 3.75, -18.083], [-4.071, 5.081, -16.844], [-0.789, 2.041, -16.729], [-7.275, 2.051, -16.696], [-1.117, 5.702, -16.677], [-4.061, 1.839, -16.587], [-7.286, -1.033, -16.415], [-8.846, -2.862, -15.18], [-2.254, 3.529, -15.176], [-5.78, 3.586, -15.057], [-9.097, 1.033, -15.025], [-5.923, 0.892, -14.675], [-1.924, 0.928, -14.489], [-3.838, -0.93, -14.533], [-3.944, 2.158, -13.865], [-0.153, 2.354, -13.956], [-1.458, 5.369, -13.85], [-7.51, 2.427, -13.752], [-5.991, -1.257, -13.676], [-7.821, -0.018, -12.818], [-1.855, 5.531, -11.508], [-3.86, 2.243, -11.505], [-0.046, 2.229, -11.457], [-7.668, 2.263, -11.373], [-5.796, -1.117, -11.318], [-3.806, 0.011, -10.727], [-1.94, 3.337, -10.659], [0.007, 0.021, -10.647], [-5.744, 3.316, -10.582], [-7.727, 0.025, -10.454], [-3.826, -0.008, -8.325], [-1.933, 3.323, -8.284], [-0.0, 6.674, -8.274], [-5.754, 3.325, -8.234], [-7.705, 0.006, -8.14], [-1.925, 1.106, -7.476], [-3.834, 4.447, -7.471], [-5.736, 1.101, -7.465], [-0.032, 4.455, -7.46], [-7.69, -2.243, -7.455], [-7.693, -2.221, -5.104], [-3.846, 4.442, -5.104], [-5.77, 1.11, -5.104], [0.0, 4.442, -5.104], [-1.923, 1.11, -5.104], [-5.77, -1.11, -4.318], [-1.923, 5.552, -4.318], [-3.846, 2.221, -4.318], [-7.693, 2.221, -4.318], [0.0, 2.221, -4.318], [-5.77, -1.11, -1.963], [-1.923, 5.552, -1.963], [-3.846, 2.221, -1.963], [-7.693, 2.221, -1.963], [0.0, 2.221, -1.963], [-3.846, 0.0, -1.178], [0.0, 6.662, -1.178], [-1.923, 3.331, -1.178], [-5.77, 3.331, -1.178], [-7.693, 0.0, -1.178], [-3.846, 0.0, 1.178], [0.0, 6.662, 1.178], [-1.923, 3.331, 1.178], [-5.77, 3.331, 1.178], [-7.693, 0.0, 1.178], [-1.923, 1.11, 1.963], [-7.693, -2.221, 1.963], [0.0, 4.442, 1.963], [-3.846, 4.442, 1.963], [-5.77, 1.11, 1.963], [-1.923, 1.11, 4.318], [-7.693, -2.221, 4.318], [0.0, 4.442, 4.318], [-3.846, 4.442, 4.318], [-5.77, 1.11, 4.318], [0.0, 2.221, 5.104], [-5.77, -1.11, 5.104], [-7.693, 2.221, 5.104], [-1.923, 5.552, 5.104], [-3.846, 2.221, 5.104], [-7.713, 2.227, 7.454], [-0.019, 2.239, 7.46], [-3.827, 2.214, 7.458], [-5.773, -1.125, 7.462], [-1.934, 5.547, 7.472], [-7.7, 0.002, 8.213], [-5.766, 3.288, 8.209], [-0.022, 0.026, 8.244], [-3.854, -0.006, 8.245], [-1.923, 3.337, 8.308], [-5.717, 3.201, 10.545], [-7.673, 0.028, 10.553], [-0.039, 0.104, 10.606], [-3.918, -0.052, 10.597], [-1.941, 3.363, 10.696], [-7.571, -2.249, 11.254], [-9.573, 1.246, 11.399], [-3.919, 4.409, 11.446], [-2.069, 1.089, 11.491], [-5.784, 1.018, 11.528], [-9.526, -1.064, 12.671], [-7.08, -2.142, 13.577], [-4.642, 4.399, 13.673], [-9.194, 1.488, 13.784], [-5.779, 0.524, 13.904], [-2.244, 1.268, 13.891], [-9.446, -2.841, 14.683], [-1.612, 5.558, 14.723], [-7.082, 2.398, 14.68], [-7.854, -0.302, 14.866], [-4.244, 2.362, 14.85], [-3.852, -0.387, 14.928], [-1.108, 3.128, 15.124], [-5.851, -2.034, 16.266], [-8.987, 1.559, 16.699], [-2.392, 1.2, 16.739], [-5.787, 1.443, 16.746], [-2.6, 4.7, 16.829], [-9.021, -1.718, 16.883], [-4.366, -0.386, 17.942], [-7.283, -0.3, 18.031], [-4.193, 3.154, 18.131], [-7.398, 3.261, 18.219], [-1.057, 3.204, 18.234], [-0.751, -0.186, 18.464], [-5.792, 1.507, 19.632], [-2.646, 4.936, 19.736], [-8.964, -1.728, 19.818], [-2.526, 1.409, 19.651], [-8.857, 1.347, 19.682], [-5.744, -1.926, 19.618], [-1.033, 3.27, 21.208], [-7.414, 3.107, 21.25], [-4.229, -0.079, 21.099], [-4.023, 2.946, 21.162], [-0.742, -0.363, 21.328], [-7.166, -0.255, 21.176], [-5.618, -2.055, 22.603], [-2.366, 1.337, 22.642], [-8.845, 1.29, 22.745], [-2.544, 4.828, 22.717], [-8.918, -1.818, 22.771], [-5.792, 1.552, 22.71]]}}], "notes_on_the_results": {"notes": ["at electron barriers under 0.11 eV the Fermi level is inside r²SCAN's own conduction band, whose electrons may hold the barrier up", "in all of its cells the two crystals have mixed, so the interface isn't abrupt: the barrier there is that of the mixed layer found, and not of the contact's own crystal and face, and the interface energy includes the heat of that reaction, as far as this thin cell and short search let it go", "the search could add or remove atoms at the chemical potentials given, as if from a reservoir, and the interface energy includes what that gained; had the two crystals been their only source, with pure elements left over, the same cells would give 1.00 J/m², or less if those elements reacted in turn"]}, "run_times": ["structure search with the learned potential PET-MAD, 2 runs (104 to 148 atoms): 602 to 690 s each on 16 vCPUs (AMD EPYC).", "r²SCAN relaxation in our DFT code, 2 runs (104 to 148 atoms): 74 to 119 s each on 16 vCPUs (AMD EPYC).", "r²SCAN single point in our DFT code (104 atoms): 200 s on 16 vCPUs (AMD EPYC).", "r²SCAN single point in our DFT code (148 atoms): 212 s on 16 vCPUs (AMD EPYC)."]}